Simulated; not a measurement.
{"formula": "Ba3Ag2In3", "space_group": "C2/m", "property": "optical response and colour of a metal", "method": {"name": "r²SCAN", "program": "dft", "known_error": "In our tests on 21 metals, its reflectance near 633 nm missed the measured one by 4 percentage points in the median, but by 19 to 28 in copper, TiN and AuAl₂, and in an earlier test by 38 in VN."}, "notes": ["The spectrum is that of independent particles, without local fields or spin–orbit coupling. The free electrons' damping isn't calculated, but taken as 0.1 eV. The transitions between bands are smeared by 0.1 eV, and their lifetimes, which would smooth peaks and dips, are left out.", "A reflectance is a flat surface's at normal incidence, and the colour is that of its mirror reflection in daylight. They and ε are means over polarisations. The film is free-standing and has that mean ε, and the sunlight is AM1.5G. The sphere is far smaller than the wavelength, and a value for a range is a mean over photon energy.", "r²SCAN puts the filled d bands of Ag too high, so any transitions from them begin too low, in a true metal by some tenths of an eV.", "The lowest plasmon is taken as the first energy at which ε₁ rises through zero with an ε₂ under 2, or under 5 if that zero is sharp. The strongest peak of energy loss can lie far higher. Over 8 eV ε₁ often grazes zero, so the plasmon can be many eV wide, and another zero could have counted. Its energy hasn't been tested against measurement."], "values": {"unscreened_plasma_energy_of_free_electrons_eV": 3.01, "least_unscreened_plasma_energy_over_polarisations_eV": 2.04, "polarisation_of_plasmon_and_onset": "in the direction in which the crystal conducts best", "lowest_plasmon_eV": 8.83, "interband_onset_eV": null, "reflectance_percent": {"450 nm": 46, "550 nm": 56, "633 nm": 60, "650 nm": 61}, "permittivity_at_633_nm": {"ε1": -7.0, "ε2": 11}, "interband_ε2": {"0.5 eV": 71, "0.75 eV": 47, "1 eV": 31, "1.25 eV": 25, "1.5 eV": 17, "2 eV": 11, "3 eV": 5.8, "5 eV": 3.7}, "plasmonic_quality_−ε1/ε2_at_633_nm": 0.64, "colour_CIELAB": {"L*": 80, "a*": -2, "b*": 10, "C*": 10}, "sunlight_absorbed_by_an_opaque_piece_percent": 38, "daylight_through_a_10_nm_film_percent": 42, "width_of_hyperbolic_range_eV": 0.0, "absorption_of_a_small_sphere_in_water_um2_per_um3": {"400 to 700 nm": 34, "700 to 1350 nm": 6.1}, "mean_interband_ε2_from_800_to_2500_nm": 36}, "structure": {"cell": {"a": 19.343, "b": 4.723, "c": 6.052, "beta": 101.37}, "sites": [["Ba", "2a", 0, 0, 0], ["Ba", "4i", 0.1518, 0, 0.5699], ["Ag", "4i", 0.2252, 0, 0.0995], ["In", "2d", 0, 0.5, 0.5], ["In", "4i", 0.355, 0, 0.9224]], "relaxed_in": "r²SCAN", "starting_structure": "a calculated one from the Alexandria database"}, "ground_state": {"method": "r²SCAN", "program": "dft", "energy_above_hull_meV_per_atom": 78, "magnetic_order": "none"}, "notes_on_the_results": {"notes": ["The free electrons' plasma energy is 3.01 eV (3.8 along b, 3.0 at 18° from a and 2.0 at 30° from c). The plasmon is given for light polarised in the direction in which the crystal conducts best. With the transitions between bands, the lowest plasmon lies at 8.83 eV, where that polarisation's ε₁ rises through zero and ε₂, with the free electrons' part, is 0.74.", "For light polarised in the direction in which the crystal conducts best, the ε₂ of the transitions between bands is already over 1 at 0.3 eV, the lowest energy that is looked at, so no onset is given. A clear window, in which it stays under 1 just above the plasmon, is looked for only where the plasmon lies under 5 eV.", "At 633 nm, by axis, ε is −11 + 12i at 36° from a, −5.4 + 11i at 47° from c and −4.7 + 9.6i along b. Depending on the polarisation, the reflectance runs from 54 to 65%, a contrast of 11 points.", "The absorption of a small sphere of it in water has no strong, clear peak between 0.5 and 5 eV, but rises to 108 μm² per μm³ by 5 eV. The sphere's plasmon needs ε₁ near −3.5 and a small ε₂.", "From 0.3 eV, the lowest energy that is looked at, to 0.76 eV, ε₁ is negative for one polarisation and positive for another, and that is the widest of several such stretches. But to count as hyperbolic it has to be larger in size than ε₂ in both, and no such range is 0.05 eV wide. Within that stretch it comes nearest at 0.36 eV, where ε is −88 + 129i along b and 11 + 79i at 37° from c."]}, "run_times": {"this_property": ["r²SCAN single point with independent-particle optics (8 atoms, 243 k-points, 143 bands, k·p interpolation between the k-points): 2.7 min on 4 vCPUs (Intel Xeon)."]}}